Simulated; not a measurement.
{"material": "amorphous Ni₆₇Ca₁₆P₁₂W₅", "family": "amorphous metals", "design": {"base": "Ni", "second": "P", "second_percent": 12, "third": "W", "third_percent": 5, "fourth": "Ca", "fourth_percent": 16}, "nominal_atomic_percent": {"Ca": 16.0, "Ni": 67.0, "P": 12.0, "W": 5.0}, "method": "One cell of this glass, which learned potentials quenched from the melt and DFT then relaxed. One cell's values scatter about the glass's. So fast a quench leaves more disorder than a real glass has, and the composition may really crystallise or unmix. VASP then calculated the cells in r²SCAN at one k-point, without spin. A cell counts as relaxed if no force is over 0.15 eV/Å. For the moduli, our DFT code relaxed the atoms of this cell further, to a tolerance of 0.01 eV/Å, in r²SCAN at one k-point, at VASP's volume and with spin treated as in VASP. No atom moved by more than 0.03 Å. Our DFT code then relaxed the atoms again under each of six strains, at ±1%. A cell gives no moduli if an atom then moves by over 0.15 Å. One k-point is coarse for a metal, so a finer mesh could move the moduli either way. The moduli are Voigt's averages, an upper bound. Neighbours are counted within the mean of their solid-angle shells (but within 0.4 Å of the sum of their covalent radii for a pair of B or P with B, Si, P or Ge), and their means are over the atoms. The mean bond length averages each kind of bond's median. The formation energy is from the elements' crystals and molecules, whose runs had their own cutoff and k-meshes, with no correction.", "check_against_measurements": {"summary": "Against measurements on amorphous metals, this method's mean error, and its root-mean-square error in a change, were: density 3% high and 9% (31 cases); Young's modulus 9% low and 17% (58 cases, and 2 with no value). Over amorphous materials of all sorts, they were 1% high and 2% for 50 bond lengths, and 1% high and 13% for 53 coordination numbers. No formation energy or thermal conductivity was compared. Magnetisations were compared almost only for alloys rich in Fe, Co and Ni. The spins start parallel, so a dilute alloy can keep a moment here and really be no ferromagnet, as Co₄₅Y₅₅ did, with 0.12 T. Moduli for which DFT relaxed the atoms under strain, as here, weren't compared with measurements. In those that were, a learned potential proposed how the atoms shift, which relaxes them less fully, and so gives stiffer values. So this record's method is probably further below measured moduli, on average, than that comparison shows.", "properties": {"density": {"bar": "missed, with an error in a change of 9%, against a bar of 5.5% and 80% for predicting no change", "least_change_taken_as_resolved": "10%"}, "Young's modulus": {"bar": "unchecked", "least_change_taken_as_resolved": "22%"}}}, "atoms_in_the_cell": {"Ca": 16, "Ni": 67, "P": 12, "W": 5}, "density_g_per_cm3": 6.813, "youngs_modulus_gpa": 84.136, "mean_coordination": 11.44, "mean_bond_length_angstrom": 2.659, "formation_energy_ev_per_atom": -0.211, "bulk_modulus_gpa": 107.642, "shear_modulus_gpa": 30.713, "failures": [], "structure_from_the_learned_potential": {"cubic_cell_side_angstrom": 11.295, "positions_angstrom": {"Ca": [[5.868, 10.568, 5.522], [7.645, 3.646, 1.313], [4.446, 1.751, 2.527], [7.897, 11.143, 8.569], [7.974, 1.964, 4.417], [4.368, 4.935, 6.081], [11.054, 4.572, 8.445], [2.744, 4.407, 0.03], [7.003, 10.743, 0.682], [5.107, 6.485, 1.153], [3.386, 1.647, 6.493], [6.176, 7.538, 7.737], [5.42, 2.381, 9.903], [11.043, 2.821, 0.087], [7.818, 4.901, 5.676], [10.541, 8.726, 4.58]], "Ni": [[4.383, 8.988, 0.19], [10.872, 5.717, 5.622], [1.887, 8.001, 4.222], [8.789, 8.389, 8.505], [3.633, 8.571, 5.649], [0.669, 2.115, 7.002], [0.51, 6.136, 0.302], [10.877, 7.364, 7.579], [9.334, 5.216, 10.806], [10.001, 9.903, 1.712], [5.806, 9.094, 3.055], [7.522, 8.288, 4.693], [2.482, 1.438, 0.142], [3.358, 10.402, 3.839], [6.751, 5.443, 10.147], [1.296, 7.51, 9.403], [2.205, 6.327, 2.199], [4.334, 0.067, 0.074], [6.606, 4.153, 8.084], [8.51, 2.611, 7.707], [0.073, 6.458, 3.208], [1.722, 2.077, 2.263], [8.689, 1.861, 10.373], [10.022, 5.013, 1.755], [4.97, 9.87, 9.346], [8.967, 9.029, 10.937], [1.325, 9.051, 7.409], [0.89, 8.42, 2.104], [1.739, 4.325, 6.574], [0.832, 10.551, 3.211], [10.537, 2.49, 2.985], [4.631, 4.987, 9.07], [0.301, 0.427, 1.262], [10.335, 3.225, 5.604], [0.917, 4.335, 2.371], [10.364, 7.255, 9.992], [2.367, 7.679, 0.249], [10.595, 1.026, 8.804], [3.368, 7.953, 7.916], [1.691, 2.137, 9.231], [1.875, 5.537, 4.477], [7.878, 6.397, 1.123], [3.256, 4.224, 3.065], [8.06, 8.375, 2.329], [3.354, 8.402, 2.4], [6.419, 8.242, 10.444], [8.981, 7.158, 6.32], [8.958, 6.411, 3.544], [6.563, 6.369, 3.44], [9.021, 10.983, 5.392], [2.548, 5.833, 8.449], [1.746, 10.492, 5.622], [3.348, 0.473, 9.308], [9.954, 11.193, 10.85], [8.644, 5.893, 8.452], [4.022, 6.445, 3.782], [3.512, 10.244, 7.42], [1.409, 0.023, 8.006], [4.164, 7.185, 9.914], [11.188, 0.908, 4.897], [2.258, 10.231, 0.984], [8.02, 10.468, 3.312], [0.269, 9.098, 11.249], [5.315, 0.507, 7.932], [10.76, 10.554, 6.883], [0.989, 0.041, 10.341], [9.138, 1.073, 1.449]], "P": [[2.049, 0.829, 4.104], [9.97, 0.194, 3.238], [2.808, 3.745, 8.433], [8.178, 7.088, 10.312], [9.916, 1.33, 6.719], [10.234, 4.534, 3.848], [5.409, 7.749, 4.763], [8.389, 9.235, 6.509], [6.348, 2.214, 6.999], [5.483, 4.415, 3.328], [8.23, 3.817, 9.564], [4.385, 10.279, 1.943]], "W": [[2.594, 9.503, 9.786], [1.275, 3.134, 4.469], [10.877, 9.618, 9.067], [10.067, 7.437, 1.31], [1.65, 6.882, 6.448]]}}, "structure_relaxed_by_dft": {"cubic_cell_side_angstrom": 11.264, "positions_angstrom": {"Ca": [[5.848, 10.508, 5.492], [7.592, 3.639, 1.312], [4.433, 1.761, 2.539], [7.897, 11.127, 8.52], [7.912, 1.998, 4.425], [4.401, 4.883, 6.033], [11.057, 4.542, 8.403], [2.709, 4.401, 11.257], [6.974, 10.684, 0.678], [5.044, 6.407, 1.116], [3.377, 1.628, 6.465], [6.158, 7.491, 7.756], [5.417, 2.398, 9.883], [10.989, 2.801, 0.062], [7.766, 4.947, 5.669], [10.506, 8.714, 4.597]], "Ni": [[4.377, 8.993, 0.209], [10.851, 5.706, 5.594], [1.854, 7.999, 4.215], [8.796, 8.376, 8.48], [3.645, 8.548, 5.558], [0.682, 2.108, 6.991], [0.514, 6.133, 0.397], [10.883, 7.325, 7.598], [9.329, 5.226, 10.783], [9.936, 9.874, 1.721], [5.713, 8.904, 3.105], [7.52, 8.221, 4.712], [2.485, 1.495, 0.106], [3.314, 10.387, 3.816], [6.763, 5.422, 10.133], [1.335, 7.462, 9.398], [2.202, 6.319, 2.197], [4.307, 0.112, 0.151], [6.6, 4.163, 8.077], [8.469, 2.643, 7.668], [0.064, 6.423, 3.214], [1.735, 2.079, 2.23], [8.659, 1.859, 10.346], [9.984, 4.99, 1.748], [4.964, 9.811, 9.326], [8.94, 9.019, 10.899], [1.326, 9.022, 7.382], [0.858, 8.391, 2.104], [1.766, 4.302, 6.538], [0.793, 10.53, 3.212], [10.476, 2.462, 2.933], [4.64, 5.018, 9.068], [0.284, 0.418, 1.258], [10.323, 3.243, 5.623], [0.916, 4.332, 2.335], [10.386, 7.252, 10.007], [2.327, 7.716, 0.274], [10.589, 1.027, 8.774], [3.37, 7.942, 7.83], [1.704, 2.152, 9.179], [1.901, 5.523, 4.456], [7.806, 6.404, 1.087], [3.263, 4.22, 3.026], [8.021, 8.312, 2.366], [3.31, 8.386, 2.407], [6.373, 8.159, 10.463], [9.012, 7.15, 6.323], [8.94, 6.384, 3.514], [6.551, 6.351, 3.384], [9.001, 10.985, 5.396], [2.58, 5.824, 8.37], [1.739, 10.441, 5.601], [3.377, 0.453, 9.304], [9.922, 11.167, 10.81], [8.65, 5.889, 8.421], [4.038, 6.465, 3.753], [3.533, 10.215, 7.39], [1.449, 0.021, 7.986], [4.076, 7.215, 9.892], [11.159, 0.936, 4.876], [2.267, 10.217, 1.014], [7.972, 10.394, 3.363], [0.266, 9.161, 11.246], [5.32, 0.504, 7.922], [10.779, 10.577, 6.859], [1.011, 0.069, 10.313], [9.072, 1.082, 1.435]], "P": [[2.035, 0.848, 4.083], [9.907, 0.203, 3.244], [2.851, 3.736, 8.401], [8.181, 7.08, 10.243], [9.882, 1.353, 6.7], [10.183, 4.472, 3.838], [5.467, 7.584, 4.917], [8.355, 9.226, 6.5], [6.314, 2.227, 6.977], [5.48, 4.392, 3.299], [8.237, 3.821, 9.535], [4.432, 10.241, 1.99]], "W": [[2.572, 9.486, 9.755], [1.278, 3.131, 4.419], [10.87, 9.599, 9.033], [10.017, 7.43, 1.328], [1.642, 6.849, 6.41]]}}, "run_times": ["tight r²SCAN relaxation in our DFT code, 6 runs (100 atoms): 26 to 71 s each on 16 vCPUs (AMD EPYC, Intel Xeon).", "r²SCAN relaxations in our DFT code at a strain of each sign, 29 runs (100 atoms): 58 to 243 s each on 16 vCPUs (AMD EPYC, Intel Xeon)."]}